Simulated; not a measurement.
{"formula": "K2HfBr2Cl4", "space_group": "C2/m", "property": "Bader charges", "method": {"name": "r²SCAN+rVV10, with Bader's analysis of the density", "program": "our DFT code", "known_error": "In our tests on over 100 crystals, our DFT code's and VASP's mean charges of an element differed by 0.01 e in the median, and by about 0.3 e at most, in perchlorates, where our DFT code's match a calculation with all the electrons."}, "notes": ["A Bader charge is not an oxidation state: in a salt it's usually smaller, and in an alloy it also counts how the atoms share the space.", "Our own script averages the atoms' charges, and gives any maximum of the density on a bond between two like atoms of a non-metal or metalloid to those atoms.", "The values leave out spin–orbit coupling.", "The remaining notes are on the crystal's structure and ground state.", "The gap of a halide in r²SCAN+rVV10 is typically 25 to 35% too narrow, by our tests.", "With spin–orbit coupling a gap in r²SCAN+rVV10 is usually too narrow, so it needn't be nearer the real one than the gap without."], "values": {"mean_charges_e": {"K": 0.88, "Hf": 2.44, "Br": -0.67, "Cl": -0.71}, "mean_basin_volumes_Å3": {"K": 22.2, "Hf": 11.6, "Br": 37.3, "Cl": 32.1}}, "structure": {"cell": {"a": 12.504, "b": 7.031, "c": 7.184, "beta": 124.89}, "sites": [["K", "4i", 0.2472, 0, 0.7728], ["Hf", "2a", 0, 0, 0], ["Br", "4i", 0.2503, 0, 0.3182], ["Cl", "8j", 0.0339, 0.2445, 0.7965]], "relaxed_in": "r²SCAN+rVV10", "starting_structure": "a calculated one, made by putting other elements into a structure from the Materials Project or the Crystallography Open Database and relaxing it with the learned potential PET-OMat"}, "ground_state": {"method": "r²SCAN+rVV10", "program": "our DFT code", "energy_above_hull_meV_per_atom": 6, "magnetic_order": "none"}, "run_times": {"this_property": ["Our DFT code, r²SCAN+rVV10 single point with Bader charges (9 atoms, 144 k-points): 28 s on 4 vCPUs (Intel Xeon)."]}}